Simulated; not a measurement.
{"formula": "KAl3(SO4)2(OH)6", "space_group": "R-3m", "property": "electronic permittivity and Born charges", "method": {"name": "HSE06 perturbation theory, with the ions held, on the structure from r²SCAN", "program": "dft", "known_error": "In our tests of HSE06 on 19 crystals without moments, the electronic permittivity was typically 2% from the measured one, and at worst 35% too low, but no tested crystal was molecular or hydrogen-bonded."}, "notes": ["The indices and the reflectance, at normal incidence, hold well below the gap and above the vibrations, and the polarisability is by Clausius and Mossotti's relation. A single permittivity is a mean over directions, and the single index and the reflectance follow from the mean electronic permittivity. The principal indices are listed lowest first, and the birefringence is their spread.", "Tensors have x along a and y in the plane of a and b, and a Born tensor is that of the atom at its site's listed position, with a row for each direction of the field. An element's sites are numbered in the structure's order.", "The structure's stability wasn't tested in HSE06.", "The remaining notes are on the crystal's structure and ground state.", "The gap in r²SCAN is typically 20 to 30% too narrow, by our tests."], "values": {"electronic_permittivity": 2.47, "refractive_index": 1.57, "principal_refractive_indices": [1.565, 1.565, 1.586], "birefringence": 0.021, "reflectance_below_the_gap": 0.049, "electronic_polarisability_Å3_per_formula_unit": 19.1, "electronic_permittivity_tensor": [[2.45, 0, 0], [0, 2.45, 0], [0, 0, 2.51]], "born_charges_e": [{"site": "K", "mean": 1.26, "tensor": [[1.26, 0, 0], [0, 1.26, 0], [0, 0, 1.27]]}, {"site": "Al", "mean": 3.05, "tensor": [[2.92, 0, 0], [0, 3.19, 0.64], [0, 0.04, 3.02]]}, {"site": "H", "mean": 0.55, "tensor": [[0.58, -0.08, -0.17], [-0.08, 0.48, 0.1], [-0.25, 0.15, 0.58]]}, {"site": "S", "mean": 3.58, "tensor": [[3.42, 0, 0], [0, 3.42, 0], [0, 0, 3.91]]}, {"site": "O1", "mean": -1.49, "tensor": [[-1.05, 0, 0], [0, -1.05, 0], [0, 0, -2.37]]}, {"site": "O2", "mean": -1.52, "tensor": [[-1.79, 0.5, -0.56], [0.5, -1.21, 0.32], [-0.46, 0.27, -1.56]]}, {"site": "O3", "mean": -1.46, "tensor": [[-1.43, -0.23, 0.15], [-0.23, -1.69, -0.09], [0.15, -0.09, -1.26]]}]}, "measured": ["Measured: size of the birefringence 0.02 (alunite, single crystal, at 589 nm).", "Measured: size of the birefringence 0.02 (alunite, at 589 nm, uniaxial positive)."], "structure": {"cell": {"a": 6.993, "c": 17.244}, "sites": [["K", "3a", 0, 0, 0], ["Al", "9d", 0.5, 0, 0.5], ["H", "18h", 0.1372, 0.8628, 0.5537], ["S", "6c", 0, 0, 0.3035], ["O", "6c", 0, 0, 0.388], ["O", "18h", 0.1153, 0.8847, 0.726], ["O", "18h", 0.1261, 0.8739, 0.1403]], "relaxed_in": "r²SCAN", "starting_structure": "a measured one from the Crystallography Open Database"}, "ground_state": {"method": "r²SCAN", "program": "dft", "energy_above_hull_meV_per_atom": 0, "magnetic_order": "none"}, "run_times": {"this_property": ["HSE06 single point (26 atoms, 16 k-points): 9 s on 16 vCPUs (AMD EPYC).", "HSE06 DFPT permittivity and Born charges with their ground state (26 atoms, 16 k-points, further k-points of its own for the field's response): 41 s on 16 vCPUs (AMD EPYC).", "Together these used 13 vCPU-minutes."]}}